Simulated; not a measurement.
{"formula": "CeCu2Si2", "space_group": "I4/mmm", "property": "magnetic ordering temperature, exchange couplings and magnons", "method": {"name": "r²SCAN linear response, with a classical Monte Carlo", "program": "The DFT code and UppASD 6.0.2"}, "notes": ["The spins are turned slightly, with all the electrons free to relax, and the energy is mapped on E = −Σ J e·e over pairs of unit vectors, so a positive J favours parallel spins.", "The response is on a k-mesh of 648 points, with 112 empty bands and a smearing of 0.1 eV.", "The Curie–Weiss temperature is much rougher than an ordering temperature, and can have the wrong sign where couplings compete.", "The remaining notes are on the crystal's structure and ground state.", "r²SCAN leaves the 4f electron of trivalent Ce at the Fermi level, which can make an insulator a metal. A partly filled 4f shell has several states in r²SCAN, and a calculation can end in one that is up to 0.1 eV per atom above the lowest.", "r²SCAN can give a metal moments that are too large, or that the real one lacks, and can choose the wrong order."], "caution": "Some of these results are doubtful; see the notes after them.", "structure": {"cell": {"a": 4.065, "c": 9.925}, "sites": [["Ce", "2a", 0, 0, 0], ["Cu", "4d", 0, 0.5, 0.25], ["Si", "4e", 0, 0, 0.3789]], "relaxed_in": "r²SCAN", "starting_structure": "a measured one from the Crystallography Open Database"}, "values": {"neel_temperature_K": null}, "measured": ["The measured Néel temperature is about 0.8 K, by neutron diffraction, in crystals that order, where others only superconduct (Stockert et al., “Competition between antiferromagnetism and superconductivity in CeCu₂Si₂”)."], "ground_state": {"method": "r²SCAN", "program": "dft", "energy_above_hull_meV_per_atom": 0, "magnetic_order": "antiferromagnetic"}, "notes_on_the_results": {"notes": ["Because of the f moments of Ce, none of the figures below is given as a value.", "In this calculation it is a metal. Its spins are Ce 0.81 μB, with what they induce around them. Spin–orbit coupling is left out, and the functional describes the f moments of Ce badly, so what follows may be far from the truth.", "The chief couplings in meV, each with the first atom's number of such neighbours and how their spins lie: Ce–Ce −0.28 (2 at 4.06 Å, opposed), −0.17 (2 at 4.06 Å, parallel), −2.13 (4 at 5.74 Å, opposed), −0.28 (8 at 5.74 Å, half opposed), −0.31 (4 at 8.12 Å, parallel), −0.08 (16 at 8.12 Å, half opposed), +0.05 (8 at 9.09 Å, half opposed), +0.58 (8 at 9.95 Å, half opposed). They are chosen by strength, number and nearness, and the strongest left out is Ce–Ce +0.26 (8 at 12.85 Å, opposed), −0.04 (16 at 12.85 Å, half opposed).", "All of one atom's couplings add up to: Ce +7.86 meV. In such a sum each counts as positive where it favours this order. The model fades them out between 7 and 14 Å, and each sum is of the faded ones, though the chief couplings are given whole. Pairs that the crystal's symmetry relates have different couplings in this order, which no Heisenberg model on a rigid lattice would give. The couplings are therefore averaged, and then add up to: Ce +7.04 meV. In the model, parallel spins lie 9.2 meV per spin above this order, with the structure held.", "Cooled in UppASD, the model ends in a spiral or canted state, 0.74 meV per spin below this order. That gain is 17.4% of the cooled state's energy. In that state the Ce–Ce pairs at 5.74 Å that are opposed in this order have a mean cosine of −0.56, and the Ce–Ce pairs at 9.95 Å that are opposed in this order have a mean cosine of +0.80. That is for the averaged couplings. With those that were calculated, a small turn lowers this order's energy.", "In a classical Monte Carlo (UppASD) the cooled state orders at 20 K, against 33 K in mean field. That state isn't the collinear order that was calculated. Couplings from small turns may not hold so far from the calculated order, so they suggest only that turning some spins would lower it. Moments this small change their size as they turn, which the model leaves out, so the temperatures may be wrong by a factor of two or more. The Curie–Weiss temperature is −44 K."]}, "run_times": {"this_property": ["r²SCAN single point (10 atoms, 120 k-points, spin-polarised, light settings): 33 s on 4 vCPUs (AMD EPYC).", "r²SCAN single point with exchange couplings (10 atoms, 648 k-points, spin-polarised): 27 min on 16 vCPUs (AMD EPYC).", "UppASD, classical Heisenberg Monte Carlo temperature scan with the model's ground state (2 spins and 142 couplings per cell, supercells of some thousands of spins): 49 s on 16 vCPUs (AMD EPYC).", "Together these used 7.4 vCPU-hours."]}}